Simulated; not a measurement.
{"formula": "Cu4AuZn8", "space_group": "I4/mmm", "property": "optical response and colour of a metal", "method": {"name": "r²SCAN", "program": "dft", "known_error": "In our tests on 21 metals, its reflectance near 633 nm missed the measured one by 4 percentage points in the median, but by 19 to 28 in copper, TiN and AuAl₂, and in an earlier test by 38 in VN."}, "notes": ["The spectrum is that of independent particles, without local fields or spin–orbit coupling. The free electrons' damping isn't calculated, but taken as 0.1 eV. The transitions between bands are smeared by 0.1 eV, and their lifetimes, which would smooth peaks and dips, are left out.", "A reflectance is a flat surface's at normal incidence, and the colour is that of its mirror reflection in daylight. They and ε are means over polarisations. The film is free-standing and has that mean ε, and the sunlight is AM1.5G. The sphere is far smaller than the wavelength, and a value for a range is a mean over photon energy.", "r²SCAN puts the filled d bands of Cu too high, so any transitions from them begin too low, in a true metal by some tenths of an eV.", "The lowest plasmon is taken as the first energy at which ε₁ rises through zero with an ε₂ under 2, or under 5 if that zero is sharp. The strongest peak of energy loss can lie far higher. Over 8 eV ε₁ often grazes zero, so the plasmon can be many eV wide, and another zero could have counted. Its energy hasn't been tested against measurement."], "values": {"unscreened_plasma_energy_of_free_electrons_eV": 5.66, "least_unscreened_plasma_energy_over_polarisations_eV": 5.48, "polarisation_of_plasmon_and_onset": "none, as they are those of the mean ε", "lowest_plasmon_eV": 12.7, "interband_onset_eV": null, "reflectance_percent": {"450 nm": 77, "550 nm": 75, "633 nm": 75, "650 nm": 75}, "permittivity_at_633_nm": {"ε1": -24, "ε2": 34}, "interband_ε2": {"0.5 eV": 81, "0.75 eV": 65, "1 eV": 49, "1.25 eV": 57, "1.5 eV": 56, "2 eV": 31, "3 eV": 9.7, "5 eV": 5.0}, "plasmonic_quality_−ε1/ε2_at_633_nm": 0.71, "colour_CIELAB": {"L*": 90, "a*": 0, "b*": -1, "C*": 1}, "sunlight_absorbed_by_an_opaque_piece_percent": 25, "daylight_through_a_10_nm_film_percent": 13, "width_of_hyperbolic_range_eV": 0.0, "absorption_of_a_small_sphere_in_water_um2_per_um3": {"400 to 700 nm": 8.8, "700 to 1350 nm": 2.5}, "mean_interband_ε2_from_800_to_2500_nm": 60}, "structure": {"cell": {"a": 8.484, "c": 4.932}, "sites": [["Cu", "8f", 0.25, 0.25, 0.25], ["Au", "2a", 0, 0, 0], ["Zn", "8i", 0.3371, 0, 0], ["Zn", "8j", 0.2847, 0.5, 0]], "relaxed_in": "r²SCAN", "starting_structure": "a calculated one from the Alexandria database"}, "ground_state": {"method": "r²SCAN", "program": "dft", "energy_above_hull_meV_per_atom": 63, "magnetic_order": "none"}, "notes_on_the_results": {"notes": ["The free electrons' plasma energy is 5.66 eV (5.8 across c and 5.5 along c). With the transitions between bands, the lowest plasmon lies at 12.70 eV, where the mean ε₁ rises through zero and ε₂, with the free electrons' part, is 1.2.", "Up to 8 eV, the mean ε₂ of the transitions between bands has a local peak of 60 at 1.4 eV. It is already over 1 at 0.3 eV, the lowest energy that is looked at, so no onset is given. A clear window, in which it stays under 1 just above the plasmon, is looked for only where the plasmon lies under 5 eV.", "At 633 nm, depending on the polarisation, it reflects 72% across c and 80% along c, a contrast of 8 points.", "The absorption of a small sphere of it in water has no strong, clear peak between 0.5 and 5 eV, but rises to 107 μm² per μm³ by 5 eV. The sphere's plasmon needs ε₁ near −3.5 and a small ε₂.", "From 0.94 eV to 1.37 eV, ε₁ is negative for one polarisation and positive for another. But to count as hyperbolic it has to be larger in size than ε₂ in both, and no such range is 0.05 eV wide. Within that stretch it comes nearest at 1.06 eV, where ε is −18 + 54i across c and 14 + 44i along c."]}, "run_times": {"this_property": ["r²SCAN single point with independent-particle optics (13 atoms, 360 k-points, 153 bands, k·p interpolation between the k-points): 2.6 min on 4 vCPUs (Intel Xeon)."]}}